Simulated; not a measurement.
{"step": "Si–H + HF → Si–F + H₂", "site": "a dangling bond on Si, backed by three Si (a centre of the Pb family)", "place": "0.9 Å into the Si from interface 1, Si(001) under SiO₂", "stack": "SiO₂ on Si(001)", "series": ["a molecule that takes the H off one passivated site (at H132, a dangling bond on Si, backed by three Si (a centre of the Pb family)) in a stack of SiO₂ on Si(001), by the molecule", "the step X–H + HF → X–F + H₂ (X is the site's own atom), at the dangling bonds in a stack of SiO₂ on Si(001)"], "model": "The clean cell has 258 atoms and is 12.2 × 12.2 Å in the plane. It repeats 18 Å of Si and 12 Å of amorphous SiO₂, with no vacuum. In the plane the Si has r²SCAN's lattice constant (a = 5.444 Å). The film is one small, fully bonded network of about 2.3 g/cm³, which stands in for the glass. The channel's atoms with one, two and three bonds to O number 2, 6 and 2 at interface 1, and 4, 5 and 2 at interface 2. The cell is one of 48 networks that were annealed by switching bonds under a model of springs, with six H atoms on chosen sorts of site. The learned potential PET-MAD relaxed the lowest, and r²SCAN chose among eight for a low energy, a clean gap, a small field in the channel and a usual density. The cell was aged until 47 anneals and pushes with PET-MAD proposed nothing that r²SCAN put 0.01 eV lower. r²SCAN then relaxed its atoms and its period. A real interface has many local structures, and this is only one.", "method": "Plane-wave PAW DFT in our DFT code, with waves that fade out about a cutoff of 510 eV and end at 561, the one k-point (¼, ¼, ¼) and 0.01 eV of Gaussian smearing. A model of springs sketched routes for this step, with its possible partners and the sides from which they meet. A learned potential followed those, and proposed 2 routes. The meta-GGA r²SCAN took a single point at each one's top, and relaxed the ends of each, with all atoms free in a fixed lattice. It ran a climbing-image nudged elastic band of five inner images on 2 of them, and the one with about the lowest top is given, with a preference for the named bonds and for low ends. The screened hybrid HSE06 then relaxed that route's ends and band again. The values in the double range-separated hybrid HISS are single points on HSE06's structures. The values in r²SCAN+rVV10 and the GGA RPBE are single points on r²SCAN's structures. The periodic images of each stage's fitted dipole are removed by this study's own model of layered dielectrics. Every functional's start, top and end were solved with a search for lower electronic states. This is one step at one site of one model, and another mechanism can be lower. The energies have no vibrations, tunnelling or temperature.", "known_errors": "Against 10 measured activation energies of H₂'s reaction with dangling bonds and of the H's loss, with zero-point terms, HSE06 was 0.35 eV off on average (16% of their size). That missed our marks, but beat predicting no change between like cases. The others' mean misses were: HISS 0.36 eV (17%), r²SCAN 0.39 eV (18%). At the Si and Ge of a channel, its barriers counted from H₂ in the gas were on average 0.33 eV too low (21%), and its energies to free an H atom 0.48 eV too high (18%). Some of the measured barriers count from H₂ dissolved in the oxide, which could move that first error by 0.1 eV (6%) either way. Those are all in Si, SiGe, SiC or SiO₂, and no other material's, passivant's or step's energy was checked. In 162 cases drawn at random, a wider search from another seed found a top over 0.1 eV lower in r²SCAN for 11, by up to 1.05 eV (65% of its barrier). In 124 cases, VASP's r²SCAN barrier on the same structures differed by 0.01 eV on average (0.9%). A site alone was relaxed once from the clean stack's structure, with no search for lower forms. ", "conventions": "The reaction energy is the end's less the start's. Each is this route's own local minimum, with the reactants or the products side by side, and their lowest form can lie well under it. Atoms keep their numbers in the clean stack, but for added ones and the site's own H, which follow those, and z runs across the layers. Each near atom is given in one periodic image, so a bond may cross the cell's edge. An IAO charge is an atom's charge in our DFT code's intrinsic atomic orbitals.", "bonds_in_HSE06": {"broken": ["Si125–H259", "F260–H261"], "formed": ["Si125–F260", "H259–H261"]}, "barrier_eV": {"HSE06": 1.5, "HISS": 1.64, "r²SCAN": 1.41, "r²SCAN+rVV10": 1.42, "RPBE": 1.24}, "reverse_barrier_eV": {"HSE06": 2.24, "HISS": 2.42, "r²SCAN": 2.24, "r²SCAN+rVV10": 2.23, "RPBE": 2.12}, "reaction_energy_eV": {"HSE06": -0.74, "HISS": -0.78, "r²SCAN": -0.83, "r²SCAN+rVV10": -0.82, "RPBE": -0.88}, "eV over the neutral passivated site alone and HF in the gas": {"start": {"HSE06": 0.15, "HISS": 0.1, "r²SCAN": -0.03, "r²SCAN+rVV10": -0.19, "RPBE": 0.52}, "top": {"HSE06": 1.64, "HISS": 1.74, "r²SCAN": 1.38, "r²SCAN+rVV10": 1.23, "RPBE": 1.76}, "end": {"HSE06": -0.59, "HISS": -0.68, "r²SCAN": -0.86, "r²SCAN+rVV10": -1.0, "RPBE": -0.36}}, "eV over the neutral passivated site alone and H₂ in the gas": {"start": {"HSE06": 0.91, "HISS": 0.91, "r²SCAN": 0.92, "r²SCAN+rVV10": 0.81, "RPBE": 1.27}, "top": {"HSE06": 2.4, "HISS": 2.54, "r²SCAN": 2.34, "r²SCAN+rVV10": 2.23, "RPBE": 2.51}, "end": {"HSE06": 0.16, "HISS": 0.13, "r²SCAN": 0.1, "r²SCAN+rVV10": 0.0, "RPBE": 0.39}}, "reaction_energy_between_the_separated_parts_eV": {"HSE06": -0.76, "HISS": -0.8, "r²SCAN": -0.96, "r²SCAN+rVV10": -1.0, "RPBE": -0.75}, "agreement_of_the_functionals": {"spread_of_the_barrier": "0.40 eV, or 27% of HSE06's barrier", "all_give_the_reaction_energy_one_sign": true}, "paths": {"HSE06": {"distance_along_it_angstrom": [0.0, 1.36, 2.34, 3.73, 5.94, 7.24, 8.38], "uncorrected_energy_eV": [0.0, 0.18, 0.25, 1.49, -0.55, -0.69, -0.74], "lengths_angstrom": {"Si125–H259": [1.48, 1.49, 1.51, 1.68, 2.78, 3.55, 4.33], "Si125–F260": [3.31, 3.48, 3.18, 2.06, 1.63, 1.62, 1.62], "H259–H261": [2.51, 1.68, 1.4, 0.99, 0.74, 0.74, 0.74], "F260–H261": [0.94, 0.92, 0.94, 1.17, 2.24, 2.81, 3.6]}}, "r²SCAN": {"distance_along_it_angstrom": [0.0, 1.46, 3.18, 4.41, 5.86, 7.16, 8.03], "uncorrected_energy_eV": [0.0, 0.16, 1.41, -0.17, -0.67, -0.79, -0.83], "lengths_angstrom": {"Si125–H259": [1.48, 1.5, 1.68, 2.37, 2.94, 3.74, 4.32], "Si125–F260": [3.31, 3.33, 2.08, 1.64, 1.63, 1.63, 1.63], "H259–H261": [2.49, 1.43, 0.98, 0.74, 0.74, 0.74, 0.74], "F260–H261": [0.95, 0.94, 1.18, 1.98, 2.33, 2.97, 3.61]}}}, "hydrogen's_vibrations_in_r²SCAN": {"moving_atoms_with_all_others_held": ["H259", "H261"], "harmonic_modes_per_cm": {"start": [575, 631, 660, 868, 2203, 3329], "top": ["870i", 436, 1068, 1101, 1673, 1968], "end": [183, 203, 296, 435, 476, 4436]}, "zero_point_energy_to_add_eV": {"barrier": {"H": -0.125, "D": -0.089}, "reverse_barrier": {"H": 0.013, "D": 0.01}, "reaction_energy": {"H": -0.139, "D": -0.098}}}, "rates": {"about": "Estimates as (kT/h) exp(−barrier/kT), with any zero-point term above, and with no entropy or tunnelling. They are for atoms that already lie as at that end, so the supply of a reactant isn't in them. A barrier under 0.15 eV has none, nor has a path with no top between its ends, or an end that is held or that lies over a dip. The isotope ratio is from the harmonic partition functions of the modes above. An error of 0.1 eV is a factor of 18 at 125 °C, and of 6 at 400 °C.", "forward at 125 °C": {"log10_per_second": {"HSE06": -4.5, "HISS": -6.3, "r²SCAN": -3.3, "r²SCAN+rVV10": -3.5, "RPBE": -1.2}, "spread_in_decades": 5.1, "rate_over_that_with_D_for_every_moving_H": 3.4}, "forward at 400 °C": {"log10_per_second": {"HSE06": 2.9, "HISS": 1.8, "r²SCAN": 3.5, "r²SCAN+rVV10": 3.5, "RPBE": 4.8}, "spread_in_decades": 3.0, "rate_over_that_with_D_for_every_moving_H": 2.3}, "reverse at 125 °C": {"log10_per_second": {"HSE06": -15.6, "HISS": -17.9, "r²SCAN": -15.6, "r²SCAN+rVV10": -15.5, "RPBE": -14.1}, "spread_in_decades": 3.8, "rate_over_that_with_D_for_every_moving_H": 1.9}, "reverse at 400 °C": {"log10_per_second": {"HSE06": -3.7, "HISS": -5.1, "r²SCAN": -3.7, "r²SCAN+rVV10": -3.6, "RPBE": -2.8}, "spread_in_decades": 2.3, "rate_over_that_with_D_for_every_moving_H": 2.0}}, "electrons_in_HSE06": {"gap of Si, eV": 1.13, "start": {"iao_charges": {"H259": -0.06, "F260": -0.51, "H261": 0.45, "Si125": 0.0}}, "top": {"iao_charges": {"H259": -0.12, "F260": -0.54, "H261": 0.32, "Si125": 0.3}}, "end": {"iao_charges": {"H259": 0.0, "F260": -0.55, "H261": 0.0, "Si125": 0.54}}}, "ends_in_HSE06": {"start": [{"atom": "H259", "bonds_angstrom": {"Si125": 1.479}}, {"atom": "F260", "bonds_angstrom": {"H261": 0.944}}, {"atom": "H261", "bonds_angstrom": {"F260": 0.944}}, {"atom": "Si125", "bonds_angstrom": {"H259": 1.479, "Si115": 2.339, "Si114": 2.369, "Si131": 2.385}, "bond_angles_degrees": [101.6, 104.2, 107.4, 107.6, 109.0, 126.2]}], "end": [{"atom": "H259", "bonds_angstrom": {"H261": 0.742}}, {"atom": "F260", "bonds_angstrom": {"Si125": 1.621}}, {"atom": "H261", "bonds_angstrom": {"H259": 0.742}}, {"atom": "Si125", "bonds_angstrom": {"F260": 1.621, "Si115": 2.34, "Si114": 2.395, "Si131": 2.4}, "bond_angles_degrees": [103.5, 106.3, 106.4, 106.8, 108.4, 124.3]}]}, "near_atoms_in_HSE06_angstrom": {"start": {"H261": [1.59, -1.02, 0.96], "H259": [-0.06, 0.1, -0.58], "F260": [1.92, -0.38, 0.34], "Si125": [-0.39, 1.37, -1.26], "O207": [-1.43, -2.1, 1.0], "O232": [1.01, -2.16, 1.92], "Si148": [-0.04, -2.97, 0.95], "Si131": [-0.48, 3.08, 0.4], "O251": [-0.88, 2.5, 1.89], "O180": [1.49, 1.53, 2.59], "Si114": [-2.16, 0.7, -2.68], "Si124": [0.9, -3.21, -1.27], "Si115": [1.34, 1.92, -2.73], "O196": [-3.54, -0.89, -0.07], "Si149": [0.1, 2.14, 3.15], "Si166": [-3.04, -2.15, 0.79], "Si118": [2.53, -1.84, -2.47], "O202": [3.78, 0.88, -1.18], "O193": [-0.6, 1.0, 4.05], "Si156": [2.66, 0.69, 3.32], "O203": [3.84, 0.41, 2.29], "Si145": [1.92, -2.24, 3.29], "O198": [2.06, -0.73, 3.83], "O183": [-1.55, 4.22, -0.07], "Si129": [4.28, -0.66, -1.34], "O216": [4.66, -1.08, 0.2], "O247": [-3.83, -2.27, 2.2], "O225": [-4.18, 2.16, 1.93], "Si153": [5.08, -0.05, 1.39], "O221": [3.36, -2.79, 2.86], "O220": [-0.73, -1.54, 4.94], "Si155": [-0.73, 0.01, 5.33], "Si165": [-4.07, 2.74, 3.42], "O200": [-3.83, 1.47, 4.39]}, "top, those over 0.1 Å from the start": {"H261": [0.0, 0.0, 0.0], "H259": [-0.96, 0.21, -0.12], "F260": [1.11, 0.21, -0.32]}, "end, those over 0.1 Å from the start": {"H261": [-2.05, -0.13, 2.33], "H259": [-2.66, 0.28, 2.24], "F260": [0.2, 0.02, -0.47], "O202": [3.67, 0.84, -1.14]}}, "other_routes_in_r²SCAN": ["Its top lies 0.05 eV over the given one's."], "in_a_second_code_eV": {"about": "r²SCAN single points on the same structures, over the start and uncorrected.", "VASP 6.6.1": {"top": 1.42, "end": -0.81}, "our DFT code": {"top": 1.41, "end": -0.83}}, "run_times": ["r²SCAN relaxation in our DFT code (258 atoms): 66 s on 16 vCPUs (AMD EPYC).", "r²SCAN single point with a search for lower states in our DFT code, 5 runs (258 to 260 atoms): 119 to 190 s each on 16 vCPUs (AMD EPYC, Intel Xeon, Intel Xeon 6975P-C).", "searches for saddles and their ends with a learned potential, and not DFT (260 atoms): 69 s on one shared H100.", "r²SCAN single point in our DFT code, 2 runs (260 atoms): 32 to 80 s each on 16 vCPUs (AMD EPYC, Intel Xeon).", "r²SCAN relaxation of a reaction's end in our DFT code, 5 runs (258 to 260 atoms): 107 to 191 s each on 16 vCPUs (Intel Xeon, Intel Xeon 6975P-C).", "r²SCAN elastic band in our DFT code, 2 runs (260 atoms): 1,431 to 1,563 s each on 16 vCPUs (Intel Xeon).", "HSE06 relaxation in our DFT code (258 atoms): 20 s on one H100.", "HSE06 single point with a search for lower states in our DFT code (258 atoms): 34 s on one H200.", "HSE06 relaxation of a reaction's end in our DFT code, 2 runs (258 to 260 atoms): 334 to 359 s each on 16 vCPUs (Intel Xeon, Intel Xeon 6975P-C).", "HSE06 relaxation of a reaction's end in our DFT code (260 atoms): 15 s on one H100.", "HSE06 elastic band in our DFT code (260 atoms): 126 s on one H100.", "HSE06 single point with a search for lower states in our DFT code, 3 runs (260 atoms): 36 to 39 s each on one H100.", "HSE06 single point with a search for lower states in our DFT code (258 atoms): 680 s on 32 vCPUs (AMD EPYC).", "HISS single point with a search for lower states in our DFT code, 3 runs (260 atoms): 50 s each on one H100.", "HISS single point with a search for lower states in our DFT code (258 atoms): 60 s on one H200.", "HISS single point with a search for lower states in our DFT code (258 atoms): 1,545 s on 32 vCPUs (Intel Xeon).", "RPBE single point with a search for lower states in our DFT code, 5 runs (258 to 260 atoms): 65 to 153 s each on 16 vCPUs (AMD EPYC, Intel Xeon, Intel Xeon 6975P-C).", "r²SCAN+rVV10 single point with a search for lower states in our DFT code, 5 runs (258 to 260 atoms): 100 to 202 s each on 16 vCPUs (AMD EPYC, Intel Xeon, Intel Xeon 6975P-C).", "r²SCAN displacements of hydrogen in our DFT code, 3 runs (260 atoms): 516 to 868 s each on 16 vCPUs (Intel Xeon)."]}